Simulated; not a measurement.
{"material": "amorphous Ti₀.₉Mg₀.₁O₁.₉ on InP", "family": "amorphous insulators on silicon, germanium and other cubic channels", "design": {"channel": "InP", "host": "Ti", "guest": "Mg", "share": 0.1, "nitrogen": 0}, "what": "band alignment of amorphous Ti₀.₉Mg₀.₁O₁.₉ and InP(001), as the mean of 10 stacks", "method": "A stack is periodic, with two abrupt interfaces on InP(001), and has no native oxide, interlayer or hydrogen. No fixed charge is added. Both of the channel's faces end in In. The insulator has just enough extra anions to take the electrons of the faces' cut bonds. The insulator was melted and quenched between the faces by the learned potential PET-MAD, with every mass set to 25 u, under restraints that keep the channel whole, its back bonds free of anions, the anions apart and the film unpolarised. Then r²SCAN relaxed it for up to about eight steps at one k-point, with the channel's inner planes held, and lined up the two sides by the potentials at their atoms. The insulator's edges are medians over 6 cells of the glass alone, which PET-MAD quenched and r²SCAN relaxed. They are from PBE0 with 1/ε∞ of exact exchange, in one snapshot of PET-MAD's zero-point and 300 K vibrations. The channel's edges are HSE06's at r²SCAN's lattice, with the valence edge raised as spin–orbit coupling raises r²SCAN's. The code is our DFT code, but for the channel's lattice and spin–orbit shift and the glass's ε∞, which are VASP's. VASP is version 6.6.1, in our patched build r9 for the channel, and our patched build r10 for the permittivity. Stacks and cells of the glass are tested by their structures, with limits of our own, and those that fail are left out of the means. A stack fails if no chain of bonds leads through its insulator, if it holds a molecule of N₂, or if it partly crystallised. A cell of the glass fails for either of the last two reasons, and also counts as partly crystallised if neighbouring cations' bond-order vectors q₆ overlap by over 0.5 on average. One with a bond between two anions is also run in r²SCAN on 2×2×2 k-points, and fails unless it has a gap of at least 0.5 eV there. Any that fail several tests are counted under only one. The method's own check against measurements was made without these tests. In 5 of the 6 cells of the glass that count, the conduction edge passes over a different number of empty levels in the snapshot than at rest, so its shift with the vibrations is partly a change of level. PET-MAD gives forces in two ways, as the gradient of its energy and by a quicker direct prediction, which needn't agree with it. The glass alone was quenched with the gradient. The stacks, and the glasses in the method's own check against measurements, were quenched with the direct forces. On average, the middles of the stacks' films are 90% as dense as the glass. The optical permittivity is from r²SCAN in VASP.", "check_against_measurements": {"summary": "This method failed its check, against internal photoemission from one group on 12 channels and photoemission from seven groups on silicon. Between channels, a change in the insulator's conduction edge over the channel's valence edge was 0.68 eV off (root mean square), where 0.5 was allowed and predicting no change gives 0.70. A change of insulator was 0.69 eV off for electrons, against 0.64, and 0.87 for holes, against 0.92. Without silica, both were about twice as far off as predicting no change. Against internal photoemission, the conduction edges of insulators other than silica lay 0.5 eV too low on silicon, on average, and 0.5 eV too high on germanium. Barriers for holes were 0.7 eV too high on average, and Al₂O₃'s and HfO₂'s on silicon 0.9 to 2.3 eV too high. Nine of the alloy channels weren't compared, SiGe among them. The channel's gap, which the barrier for electrons subtracts, is unchecked, as are the density, the permittivity and the bonds.", "properties": {}}, "caveats": ["The potential feels no long-range field, and it sets where the ions near the interface end up, and so the interface's dipole. Melting eight pairs again in r²SCAN moved their mean barriers by up to 0.7 eV, and the standard errors leave that out.", "A stack has a gap if r²SCAN gives it over 0.3 eV at its one k-point. The others are averaged in, and the mean is unsound if they are the majority.", "By our own rule, a cell is partly crystallised if its cations' strongest Bragg peak is over half a perfect crystal's. Glassy ones have 0.15 to 0.4 of it, and some lie between.", "The hybrid's gaps of these glasses can miss those of real films by about 2 eV either way. Silica's is 9.9 eV against a measured 8.9 (Afanas'ev and Stesmans, 2000)."], "percent_of_stacks_with_a_gap": 100.0, "channel_gap_ev": 1.329, "values": {"electron_barrier_ev": 1.212, "hole_barrier_ev": 2.277, "insulator_gap_ev": 4.818, "density_g_cm3": 3.285, "optical_permittivity": 4.474}, "standard_errors_of_sampling": {"electron_barrier_ev": 0.083, "hole_barrier_ev": 0.07, "insulator_gap_ev": 0.137, "density_g_cm3": 0.042, "optical_permittivity": 0.092}, "standard_deviation_between_stacks_ev": 0.09, "with_the_glass_edges_from": {"r2scan": {"electron_barrier_ev": 0.523, "hole_barrier_ev": 1.536}, "hse06": {"electron_barrier_ev": 1.059, "hole_barrier_ev": 2.199}, "dielectric_dependent_pbe0_at_rest": {"electron_barrier_ev": 1.294, "hole_barrier_ev": 2.415}}, "tests_of_the_structures": {"stacks": {"calculated": 10, "passed": 10}, "cells_of_the_glass": {"calculated": 6, "passed": 6}}, "definitions": "The barrier for holes is the channel's valence edge less the insulator's, and that for electrons is the insulator's conduction edge less the channel's. By our own rule, the glass's valence edge passes over one filled level for every 20 anions, which in oxides usually puts it 0.2 to 0.7 eV under the highest, and with nitrogen can put it further. Its conduction edge passes over up to as many empty levels that are spread over fewer than ten atoms.", "run_times": ["r²SCAN and HSE06 on the channel's crystal in our DFT code (8 atoms): 28 s on 16 vCPUs (AMD EPYC).", "melt and quench of the insulator on the channel with PET-MAD, 10 runs (245 atoms): 713 to 1,335 s each on 16 vCPUs (AMD EPYC, Intel Xeon).", "r²SCAN relaxation of the stack in our DFT code, 10 runs (245 atoms): 206 to 483 s each on 16 vCPUs (AMD EPYC, Intel Xeon).", "melt, quench and vibrations of the glass with PET-MAD, on its energy's gradient, 6 runs (107 atoms): 3,519 to 4,189 s each on 4 vCPUs (AMD EPYC).", "r²SCAN relaxation of the glass in our DFT code, 6 runs (107 atoms): 261 to 905 s each on 16 vCPUs (AMD EPYC, Intel Xeon).", "levels of the glass in our DFT code, once with HSE06 and twice with dielectric-dependent PBE0, 6 runs (107 atoms): 332 to 819 s each on 16 vCPUs (AMD EPYC, Intel Xeon)."]}